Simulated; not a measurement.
{"step": "CH3NH2* → CH2NH2* + H*", "face": "C54-TiSi₂(131)", "about": "Part of a network of reactions for the thermal atomic layer deposition of TiSi2 on itself. The slab was cut from the crystal at rev-vdW-DF2's lattice (a = 4.805, b = 8.267, c = 8.541 Å), and is 7.5 Å thick, with its lowest 50% of atoms held and Si and Ti outermost. In rev-vdW-DF2 its surface energy is 10% above that of the lowest face that was tried, (111), at chemical potentials midway between those of the film's equilibria with its two neighbouring solids. In rev-vdW-DF2's tests of this slab with Cl, CO and an adatom, a finer k-mesh than the energies' moved an energy of adsorption by up to 0.01 eV (0.8%), a wider cell (where the site was the same) by 0.008 eV (0.5%), and more held layers by 0.01 eV (0.7%), where the percentages are of those energies' mean size. By rev-vdW-DF2's static energies this ending would take up more Si even at the film's Si-poor limit, so a lone fragment here binds to a face that would probably be partly covered. The film is taken to be this form of the crystal, though it may grow in another, or be amorphous.", "method": "Plane-wave PAW DFT in our DFT code. rev-vdW-DF2 made the structures and vibrations, from starts that learned potentials proposed, and r²SCAN+rVV10, optB88-vdW and RPBE are single points on those structures. optB88-vdW is close kin to rev-vdW-DF2, so their agreement shows little, and RPBE has no dispersion, so it binds large fragments too weakly. A star marks what is adsorbed. Each fragment is alone in its cell on a clean face, where a film that grows is crowded and rough. Energies are electronic, with no zero-point energy unless they say so. The slab is Ti24Si48, with its lowest 36 atoms held, in a cell of 1.11 nm² by 25 Å, with a dipole correction. Its k-mesh is 2×2 shifted for structures and 3×3 shifted for energies, which are extrapolated from a Gaussian smearing of 0.2 eV. Each energy had a search for lower electronic states. rev-vdW-DF2's also tested for a magnet, and the other methods have spin only where it found one. Wavenumbers are with the slab held still, so by the reduced mass the stretch of a bond to one of its atoms is too low, by up to about half where that atom is much the lighter. Reactants and products are each at their lowest found, and apart, from runs that aren't among those timed here. Free molecules and solids were relaxed in rev-vdW-DF2 too, in cells and meshes of their own, and each method has one cutoff for them and the slab. Atoms count as bonded within 1.22 times the sum of their covalent radii plus 0.1 Å, and hollows of different stacking aren't told apart.", "search": "The learned potential PET-MAD began 18 scans and 40 guesses with the bonds half made, and refined the lowest, which it also tried at 24 other places. Another learned potential climbed from 32 copies of the lowest tops. DFT tried 4 of the lowest paths, and a lower one may exist. Moves between sites and conformers are taken to be faster than the step. One calculator jumped between all these structures, which is the likely cause of any warning on its trajectory's energy.", "known_errors": ["Against 15 barriers of small molecules on Ru, Rh, Ir and NiAl, derived from measurements (three are those of functionals that match molecular beams, one of them RPBE), the mean absolute error was 0.41 eV (46% of the mean size) in rev-vdW-DF2, 0.50 (55%) in r²SCAN+rVV10, 0.35 (39%) in optB88-vdW and 0.16 (18%) in RPBE. On average rev-vdW-DF2 put the 7 from the gas 0.56 eV (77%) too low, the 5 splittings on the surface 0.29 eV (31%) too low and the 3 recombinations 0.28 eV (22%) too high. In rev-vdW-DF2, 29 differences between them of over 0.2 eV (0.87 on average) were 58% off, and 86% had the right sign. So rev-vdW-DF2 missed our pass mark (0.2 eV and 25%, with differences under 50% off and 85% right in sign). RPBE met it. Trends between faces are barely tested. No measured case had a halogen, a precursor or a large ligand, or was on Mo or a silicide.", "A random 162 steps were searched again on PET-MAD alone, about three times as hard and from another seed. In rev-vdW-DF2 its top was over 0.1 eV lower (about 14% of a typical barrier) in 24, and that much higher in 11. Only 10 of the lower ones were converged saddles that lead to the products, and those were at most 0.5 eV lower.", "As a test of the program alone, VASP made r²SCAN+rVV10 single points on the same structures for 1099 steps of smaller fragments without spin. Its barriers differed from our DFT code's by a mean 0.004 eV (0.6% of their mean size), and by at most 0.03."], "outcome": "The top is a saddle that was converged on DFT's forces, with a negative curvature along its mode. DFT relaxations from its two sides gave the structures before and after it. Those could stop at 0.05 eV/Å, so either may be a shelf and no true minimum.", "top_above_the_reactants_eV": {"rev-vdW-DF2": 0.96, "r²SCAN+rVV10": 1.05, "optB88-vdW": 1.02, "RPBE": 1.19, "range": "0.23 eV, 22% of their mean size (0.09 eV without RPBE)"}, "top_above_the_free_molecule_eV": {"rev-vdW-DF2": -0.67, "r²SCAN+rVV10": -0.69, "optB88-vdW": -0.64, "RPBE": 0.14, "range": "0.83 eV, 155% of their mean size (0.05 eV without RPBE)", "signs": "differ, but only by RPBE's"}, "reaction_energy_eV": {"rev-vdW-DF2": 0.38, "r²SCAN+rVV10": 0.4, "optB88-vdW": 0.41, "RPBE": 0.62, "range": "0.24 eV, 53% of their mean size (0.03 eV without RPBE)", "signs": "agree"}, "rates": {"about": "By transition-state theory, at kT/h over the highest in free energy of the top and the two sides, with no tunnelling, diffusion or count of equivalent paths. Where two fragments meet, a constant is per site, and is to be multiplied by both coverages. The adsorbate's atoms vibrate harmonically on a rigid slab, with imaginary modes and those under 50 cm⁻¹ raised to that, which understates the entropy of what is loosely bound.", "°C": [200, 300, 400], "forward": {"rev-vdW-DF2_zero_point_change_to_the_top_eV": -0.17, "rev-vdW-DF2_prefactor_over_the_top_at_300_°C_per_s": "3.3e+11", "log10_rate_constant_per_s": {"rev-vdW-DF2": [3.1, 4.6, 5.6], "r²SCAN+rVV10": [2.1, 3.8, 4.9], "optB88-vdW": [2.4, 4.0, 5.1], "RPBE": [0.6, 2.5, 3.9], "range": [2.5, 2.1, 1.7], "range_without_RPBE": [1.0, 0.8, 0.7]}}, "backward": {"rev-vdW-DF2_zero_point_change_to_the_top_eV": -0.03, "rev-vdW-DF2_prefactor_over_the_top_at_300_°C_per_s": "6.6e+12", "log10_rate_constant_per_s": {"rev-vdW-DF2": [6.9, 8.0, 8.7], "r²SCAN+rVV10": [6.2, 7.4, 8.2], "optB88-vdW": [6.5, 7.6, 8.5], "RPBE": [7.0, 8.1, 8.8], "range": [0.8, 0.7, 0.6], "range_without_RPBE": [0.7, 0.6, 0.5]}}, "from_the_gas": {"about": "Of an ideal gas that is trapped at every collision, and then either leaves or takes this step, on 15 sites a nm².", "collisions_per_site_and_s_at_10_Pa": [14000.0, 13000.0, 12000.0], "log10_chance_per_collision": {"rev-vdW-DF2": [0.0, 0.0, 0.0], "r²SCAN+rVV10": [0.0, 0.0, 0.0], "optB88-vdW": [0.0, 0.0, -0.1], "RPBE": [-5.4, -5.2, -5.0], "range": [5.4, 5.2, 5.0], "range_without_RPBE": [0.0, 0.0, 0.1]}}}, "in_rev-vdW-DF2": {"apart": {"CH3NH2*": "N to 1 Ti", "CH2NH2*": "C to 1 Si; N to 1 Ti", "H*": "H to 2 Ti"}, "along_the_path": {"before": {"eV_against_the_top_on_the_structures_mesh": -0.96, "parting_C1–H4_Å": 1.1, "bonded": "N to 1 Ti"}, "top": {"eV_against_the_top_on_the_structures_mesh": 0.0, "parting_C1–H4_Å": 1.82, "bonded": "C to 1 Ti; H to 1 Si and 1 Ti; N to 1 Ti"}, "after": {"eV_against_the_top_on_the_structures_mesh": -0.01, "parting_C1–H4_Å": 2.08, "bonded": "C to 1 Ti; H to 1 Si and 1 Ti; N to 1 Ti"}}, "at_the_top": {"bonds_to_the_slab_Å": {"C1–Ti(s)": [2.24], "H4–Si(s)": [1.71], "H4–Ti(s)": [1.8], "N5–Ti(s)": [2.19]}, "own_bonds_Å": {"C1–H2": 1.09, "C1–H3": 1.09, "C1–N5": 1.43, "N5–H6": 1.02, "N5–H7": 1.02}, "bader_charge_e": -0.52, "bader_charges_e": {"C1": 0.13, "H2": 0.04, "H3": 0.05, "H4": -0.41, "N5": -1.12, "H6": 0.39, "H7": 0.4}, "work_function_eV": {"clean": 4.38, "with_it": 3.83}, "d_band_centre_of_the_bonded_atoms_when_clean_eV": 0.95, "largest_move_of_a_slab_atom_Å": 0.15, "wavenumbers_cm-1": "121i 107 135 330 340 453 553 654 756 759 921 973 1100 1273 1404 1446 1554 3026 3117 3354 3461", "structure_Å": "C1 0.00 0.00 2.27; H2 0.38 -0.93 2.71; H3 -0.92 0.37 2.71; H4 -0.78 -0.86 0.87; N5 1.00 0.99 2.05; H6 1.97 0.75 2.30; H7 0.78 1.96 2.26; Ti(s) 0.35 0.31 0.08; Si(s) -1.16 -1.69 -0.58"}}, "notes": ["No barrier was sought between the gas and its adsorbed state."], "run_times": ["a search for a fragment's poses with the learned potential PET-MAD (79 atoms): 157 s on 16 vCPUs (AMD EPYC).", "a search for a step's saddles with the learned potential PET-MAD (79 atoms): 550 s on 16 vCPUs (AMD EPYC).", "rev-vdW-DF2 search for a saddle and its ends in our DFT code, with the learned potential PET-MAD choosing the steps, 2 runs (79 atoms): 548 to 818 s each on 16 vCPUs (AMD EPYC, Intel Xeon).", "rev-vdW-DF2 relaxation of a slab in our DFT code (72 atoms): 31 s on 16 vCPUs (AMD EPYC).", "rev-vdW-DF2 single point on a slab in our DFT code, with a search for lower electronic states, 3 runs (72 to 79 atoms): 14 to 344 s each on 16 vCPUs (AMD EPYC).", "r²SCAN+rVV10 single point on a slab in our DFT code, with a search for lower electronic states, 2 runs (72 to 79 atoms): 104 to 110 s each on 16 vCPUs (AMD EPYC).", "optB88-vdW single point on a slab in our DFT code, with a search for lower electronic states, 2 runs (72 to 79 atoms): 31 to 65 s each on 16 vCPUs (AMD EPYC).", "RPBE single point on a slab in our DFT code, with a search for lower electronic states, 2 runs (72 to 79 atoms): 38 to 40 s each on 16 vCPUs (AMD EPYC, Intel Xeon).", "searches for saddles and their ends with a learned potential, and not DFT (79 atoms): 26 s on one shared H100.", "rev-vdW-DF2 force constants of an adsorbate by finite differences in our DFT code, 2 runs (79 atoms): 285 to 413 s each on 16 vCPUs (AMD EPYC, Intel Xeon)."]}